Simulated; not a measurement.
{"formula": "AlBr3", "space_group": "P2_1/c", "property": "relaxed structure and ground state", "method": {"name": "r²SCAN+D3", "program": "dft", "in_general": "The crystal is relaxed with density functional theory in a plane-wave PAW code, using r²SCAN+D3, with spin. That is r²SCAN, a meta-GGA functional, with the D3(BJ) correction for dispersion forces. DFT starts from a learned potential's guess (PET-MAD or PET-OMat) where that lies near the starting structure, and from the starting structure too where the guess goes far. A few collinear magnetic orders are tried wherever a moment survives, and the relaxation keeps the starting symmetry unless such an order lowers it. All this is at 0 K, for perfectly ordered crystals, without zero-point energy, spin–orbit coupling or a Hubbard U. D3 adds an attraction between pairs of atoms, whose strength goes by their elements and their numbers of neighbours. It is used with Becke–Johnson damping and without its three-body term. D4 has one, but its pair terms differ too, since they depend on charges and have other fitted numbers. In the binding between layers, chains or molecules, that difference outweighed the triples in about half of 38 crystals that we compared. For some elements the pairs' strength can change abruptly with the number of neighbours, which put steps of up to 75 meV per atom in the energies of their measured crystals as we scaled the cells. Such steps turned up with Cr, Mn, Fe, Co, Ni, Ge, Mo, Tc, Ru, Pd, In, Sn, W, Re, Tl and Pb, though seldom with some of them."}, "structure": {"cell": {"a": 7.478, "b": 6.952, "c": 10.146, "beta": 96.86}, "sites": [["Al", "4e", 0.2, 0.0943, 0.0499], ["Br", "4e", 0.0789, 0.5708, 0.3491], ["Br", "4e", 0.2509, 0.0963, 0.5067], ["Br", "4e", 0.4087, 0.5867, 0.6689]], "relaxed_in": "r²SCAN+D3", "starting_structure": "a measured one from the Crystallography Open Database", "before_relaxation": {"space_group": "P2_1/c", "cell": {"a": 7.525, "b": 7.095, "c": 10.301, "beta": 96.45}, "sites": [["Al", "4e", 0.1975, 0.0918, 0.0508], ["Br", "4e", 0.0815, 0.5686, 0.3537], ["Br", "4e", 0.2499, 0.1075, 0.5096], ["Br", "4e", 0.4007, 0.5847, 0.6676]]}}, "values": {"volume_Å3_per_atom": 32.73, "density_g_per_cm3": 3.38, "formation_energy_eV_per_atom": -1.225, "band_gap_eV": 4.68, "least_direct_gap_eV": 4.68, "magnetic_order": "none"}, "measured": ["Measured at 293 K: a = 7.525 Å, b = 7.095 Å, c = 10.301 Å and β = 96.45° (Acta Chemica Scandinavica, 1997; COD 1557154). The relaxed volume is 4.2% smaller. In the measured cell, the relaxed fractional coordinates put every atom within 0.09 Å of its measured place."], "notes_on_the_results": {"notes": ["Relaxed AlBr₃: space group P2_1/c, 16 atoms in the primitive cell, 32.73 Å³ per atom, 3.38 g/cm³", "Neighbours: Al has 4 Br (2 at 2.24, 1 at 2.42 and 1 at 2.44 Å) [AlBr₄ tetrahedron, angles 94 to 121°]. Br1 has 2 Al at 2.42 and 2.44 Å (86° apart). Br2 has 1 Al at 2.24 Å. Br3 has 1 Al at 2.24 Å. The shortest Al–Al distance is 3.31 Å.", "The strongest bonds, judged by their lengths, form separate Al₂Br₆ groups, and the shortest contact between those is Al–Br at 3.88 Å.", "Formation energy: −1.225 eV per atom, from fcc Al (space group Fm-3m) and solid Br₂ (space group Cmce).", "Magnetism: no moments survive from a start with parallel spins.", "Band gap (r²SCAN+D3): 4.68 eV, direct, at Γ."]}, "run_times": {"this_calculation": ["r²SCAN+D3 single point (16 atoms, 18 k-points, spin-polarised): 17 s on 4 vCPUs (Intel Xeon).", "r²SCAN+D3 relaxation, 2 runs (16 atoms): 6 s (18 k-points, 8 steps) and 7 s (72 k-points, 2 steps) on 16 vCPUs.", "r²SCAN+D3 single point with band energies (16 atoms, 18 k-points, bands at 53 k-points): 6 s on 16 vCPUs (AMD EPYC).", "r²SCAN+D3 single point with band energies (16 atoms, 18 k-points, bands at 5 k-points): 9 s on 4 vCPUs (Intel Xeon).", "s-dftd3, D3 dispersion energies at several volumes (16 atoms): 1 s on 4 vCPUs (AMD EPYC).", "Together these used 6.9 vCPU-minutes."]}}